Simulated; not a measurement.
{"formula": "C12H24MnN10O8", "space_group": "P-1", "property": "band gap", "method": {"name": "HSE06, without phonons or spin–orbit coupling", "program": "dft", "known_error": "In our tests on eight chalcogenides of divalent manganese, HSE06 missed the measured gap by 0.3 eV on average, and was about 1 eV too narrow in the one oxide."}, "notes": ["The least direct gap is taken within one spin.", "HSE06's band edges were sought on its k-mesh, at points where the ground state's bands lie at or near their edges, and where its own levels pointed to a narrower gap. So a place that symmetry doesn't fix is usually taken from those bands, and is only rough.", "Excitations within a partly filled d shell can absorb light far below this gap.", "Coordinates of k are in the reciprocal axes of the conventional cell.", "The remaining notes are on the crystal's structure and ground state.", "r²SCAN+rVV10 can choose the wrong magnetic order, or give one to a crystal that really has none."], "caution": "The crystal's structure or ground state is in some doubt; see the notes after the results.", "structure": {"cell": {"a": 7.922, "b": 8.59, "c": 8.565, "alpha": 83.45, "beta": 65.72, "gamma": 71.03}, "sites": [["Mn", "1a", 0, 0, 0], ["C", "2i", 0.0001, 0.1587, 0.3042], ["C", "2i", 0.0415, 0.7785, 0.537], ["C", "2i", 0.0946, 0.2923, 0.4786], ["C", "2i", 0.2109, 0.7896, 0.4004], ["C", "2i", 0.2756, 0.9198, 0.5936], ["C", "2i", 0.3296, 0.8603, 0.4305], ["O", "2i", 0.0919, 0.7443, 0.0487], ["O", "2i", 0.2991, 1.0017, 0.9381], ["O", "2i", 0.3503, 0.5101, 0.8028], ["O", "2i", 0.4153, 0.2464, 0.0001], ["N", "2i", 0.0892, 0.3377, 0.6252], ["N", "2i", 0.1115, 0.912, 0.7247], ["N", "2i", 0.2408, 0.3936, 0.5799], ["N", "2i", 0.2466, 0.3194, 0.3452], ["N", "2i", 0.3341, 0.3829, 0.4129], ["H", "2i", 0.0356, 0.6973, 0.1629], ["H", "2i", 0.1304, 0.1646, 0.1957], ["H", "2i", 0.18, 0.6568, 0.9615], ["H", "2i", 0.249, 0.7437, 0.2737], ["H", "2i", 0.3054, 0.4731, 0.7254], ["H", "2i", 0.3348, 0.0959, 0.9561], ["H", "2i", 0.3642, 0.975, 0.6233], ["H", "2i", 0.3477, 0.286, 0.1215], ["H", "2i", 0.3839, 0.9041, 0.9703], ["H", "2i", 0.4005, 0.3442, 0.9282], ["H", "2i", 0.463, 0.8698, 0.328], ["H", "2i", 0.4606, 0.5491, 0.7256]], "relaxed_in": "r²SCAN+rVV10", "starting_structure": "a measured one from the Crystallography Open Database"}, "values": {"band_gap_eV": 3.54, "gap_type": "between opposite spins", "valence_top_at": "zone-boundary point k = (0, 0.5, −0.5)", "conduction_bottom_at": "zone-boundary point k = (0.5, 0, 0)", "least_direct_gap_eV": 3.59, "least_direct_gap_at": "near k = (0.37, 0.12, 0.5)"}, "ground_state": {"method": "r²SCAN+rVV10", "program": "dft", "energy_above_hull_meV_per_atom": 184, "band_gap_eV": 1.79, "magnetic_order": "ferromagnetic", "kind_of_order_is_decided_in_this_method": false}, "notes_on_the_results": {"notes": ["The valence top is in the majority spin, and the conduction bottom in the other.", "The remaining notes are on the crystal's structure and ground state.", "Its volume ends 6% smaller than in the measured structure from which it began. The calculation leaves out thermal and zero-point expansion.", "The magnetic order is undecided, since the lowest states are too close to rank with confidence. The spins lie 7.9 Å or more apart and hardly couple, so they would be paramagnetic at all but the lowest temperatures."]}, "run_times": {"this_property": ["HSE06 single point with band energies (55 atoms, 3×3×3 k-mesh, bands at 9 k-points, spin-polarised): 2.0 min on 32 vCPUs (Intel Xeon)."]}}